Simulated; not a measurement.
{"property": "migration barrier of a dopant or an impurity", "host": "ZnO", "host_structure": "wurtzite", "guest": "Cu", "defect": "interstitial Cu", "charge": 1, "unpaired_electrons": 0, "choice_of_charge": "A rough first look in r²SCAN tried the charges +2, +1 and 0, and set aside 0, for which it had no lowest form that held its carriers. This one was taken as the lowest of the rest over part of the gap. It needn't be the stable one at a given Fermi level.", "definition": "The highest point of the lowest path that was found on which the guest can travel without end in at least one direction, counted from the defect's lowest form (a form is a relaxed local minimum), at a fixed charge and spin. As for diffusion in equilibrium, the path needn't pass through that form, though a guest that starts there has to get out of it first. The guest may take a host atom's site while that atom stays beside it (within 3.3 Å for the lowest form, unless the path has a lower one, and about 4.7 Å on the way, or 0.3 Å more in the larger cell). It leaves out the energy to form the defect, and any trapping at others.", "method": "Plane-wave PAW DFT in our DFT code, on the host's r²SCAN lattice, with the supercell fixed and all atoms free. Forms were relaxed from many starts and joined by climbing-image elastic bands, in r²SCAN at 420 eV, in 96 sites with one mean-value k-point. The search then went on from its low forms and hops in 300 sites with one mean-value k-point. In all it took 90 relaxations and 79 bands in r²SCAN. r²SCAN's barrier is from single points on the deciding structures, at 520 eV with 2×2×2 k-points. HSE06's adds to each of those the change from r²SCAN to HSE06 in the 96-site cell, where both relaxed the forms and the bands. HSE06 had no search of its own. The barrier has no spin polarisation. Single points at 420 eV, with the searches' k-points, then tested the lowest form and the highest saddle against r²SCAN's triplet and, if that lay under 2.5 eV above, against a start with opposite spins. Warnings about magnetism can come from those. A charged cell has a uniform background, and no correction, which would nearly cancel in a barrier. There is no zero-point, thermal, spin–orbit or added dispersion term.", "known_errors": "Against measured barriers of interstitials, r²SCAN missed 13 in covalent semiconductors, mostly silicon, by 0.11 eV on average (at worst 0.75 too low); 5 of H, Li and He in TiO₂, SnO₂ and In₂O₃ by 0.42 eV on average (at worst 1.15 too low); and 10 loosely measured ones, most in nitrides, by 0.43 eV on average (at worst 1.15 too low). HSE06 did about as well. None was of a halogen or in HfO₂, ZrO₂ or Al₂O₃, and a measured barrier can include trapping or be along a harder direction. The search can miss a lower form or path. A second one, with other random starts and twice the effort, moved 3 of 97 barriers by over 0.1 eV. VASP, on the same structures, came within 0.02 eV of 18 r²SCAN barriers of closed-shell defects in hosts with a gap, on average, and 0.11 at worst.", "migration_barrier_eV": {"r2SCAN": 0.47, "HSE06": 0.34}, "r2SCAN_barrier_is_for_travel": "within the (0 0 1) plane", "directions": {"about": "These are r²SCAN's as relaxed, and those by extent count from form A. Directions and planes are in the conventional cell, and stand for their equivalents, which together may span more dimensions than one path does. All but the lowest had a lighter search, and so are upper bounds.", "r2SCAN_barriers_by_extent_of_travel_eV": {"within the (0 0 1) plane": 0.47, "in all three dimensions": 0.8}}, "path": {"about": "Structures and energies here are r²SCAN's as relaxed, before the final single points, and energies count from form A. A letter stands for all of a form's copies by symmetry, and a hop may be taken either way. Up to five of the lowest forms are listed, with those on the path. Other atoms than those named may lie well off their sites.", "forms": {"A": {"r2SCAN_energy_eV": 0.0, "is": "Cu between the sites. Nearest to the guest are 2 O at 1.79 to 1.83 Å."}, "B": {"r2SCAN_energy_eV": 0.09, "is": "Cu between the sites. Nearest to the guest are 2 O at 1.80 to 1.85 Å."}, "C": {"r2SCAN_energy_eV": 0.1, "is": "Cu between the sites. Nearest to the guest are 2 O at 1.81 Å and 1 Zn at 2.25 Å."}, "D": {"r2SCAN_energy_eV": 0.26, "is": "Cu between the sites. Nearest to the guest are 3 O at 2.00 Å and 6 Zn at 2.42 to 2.47 Å."}}, "hops": [{"hop": 1, "between": ["A", "C"], "largest_moves": "Cu by 2.0 Å", "r2SCAN_energies_along_it_eV": [0.0, 0.15, 0.47, 0.39, 0.27, 0.19, 0.1], "is_the_highest": true}], "a_sequence_of_hops_that_repeats": [1, 1], "at_the_highest_saddle": "Nearest to the guest are 1 O at 1.92 Å, 3 O at 2.26 to 2.36 Å and 1 Zn at 2.32 Å."}, "r2SCAN_as_relaxed_by_sites_in_the_supercell_eV": {"96": 0.49, "300": 0.47, "96, for the larger cell's form and saddle": 0.49}, "structures": {"about": "The cells are the host's r²SCAN ones. The atoms are those within 4.5 Å of the guest, in Å from it, as r²SCAN relaxed them. The saddle needn't lie beside the lowest form.", "space_group": "P6_3mc (186)", "conventional_cell_ang": [[3.235, 0.0, 0.0], [-1.618, 2.802, 0.0], [0.0, 0.0, 5.211]], "supercell_ang": [[0.0, 0.0, -15.634], [8.088, -14.008, 0.0], [-8.088, -14.008, 0.0]], "lowest_form": ["Cu 0.00 0.00 0.00", "O 0.73 -0.43 1.57", "O -0.85 0.49 -1.54", "Zn 1.13 -0.66 -1.85", "Zn -1.02 0.58 2.08", "Zn -0.84 2.41 -0.81", "Zn -2.51 -0.49 -0.81", "O -0.86 2.35 1.19", "O -2.47 -0.44 1.19", "O 2.58 0.53 -1.64", "Zn 2.44 0.50 1.85", "Zn 0.79 -2.37 1.85", "O 0.82 -2.51 -1.64", "Zn 2.41 2.33 -0.84", "Zn -0.82 -3.26 -0.84", "O 2.40 2.33 1.14", "O -0.83 -3.25 1.14", "O 0.79 3.27 -1.46", "O -2.44 -2.33 -1.46", "Zn -0.86 0.49 -3.57", "Zn 0.79 3.27 1.80", "Zn -2.44 -2.32 1.80", "O 0.86 -0.50 -3.94", "O -0.87 0.50 3.97", "O 4.01 -0.45 1.14", "Zn 4.09 -0.47 -0.83", "O 2.39 -3.25 1.14", "Zn 2.44 -3.32 -0.83", "O -2.45 3.27 -1.45", "O -4.07 0.48 -1.45"], "highest_saddle": ["Cu 0.00 0.00 0.00", "O -0.08 -1.41 1.30", "O 1.53 1.37 0.95", "O 1.52 -0.44 -1.68", "Zn -0.11 -1.56 -1.71", "O -1.68 1.36 0.96", "Zn 1.61 1.51 -1.08", "O -1.73 -0.45 -1.70", "Zn 1.66 -0.52 1.77", "Zn -1.75 1.45 -1.06", "Zn -1.81 -0.51 1.74", "O -0.08 2.34 -1.65", "Zn -0.08 2.35 1.64", "Zn 3.13 -1.41 -1.00", "O 3.17 -1.42 0.98", "Zn -0.08 -3.32 1.62", "Zn -3.32 -1.42 -1.00", "O -3.34 -1.42 0.97", "O -0.08 -3.43 -1.74", "O 1.56 -0.47 3.70", "Zn 1.59 -0.44 -3.71", "O -1.73 -0.47 3.69", "Zn -1.78 -0.44 -3.72", "Zn 3.16 2.33 1.60", "O -0.08 2.32 3.60", "O -0.08 4.19 0.97", "O 3.21 2.36 -1.67", "Zn -0.09 2.35 -3.64", "Zn -0.09 4.22 -1.01", "Zn -3.32 2.32 1.60", "O -0.09 -1.44 -4.13", "O -3.35 2.34 -1.66", "Zn -0.09 -1.43 4.22"]}, "warnings_in_any_run_including_those_set_aside": {"cutoff_below_recommended": "The cutoff of 420 eV is below the recommended 500 eV.", "lost_moment": "An atom or the cell lost its initial magnetic moment.", "barrier_in_doubt": "Irregular forces or failed SCFs left it unclear whether the highest-energy image is a first-order saddle point.", "neb_end_point": "The first end point is at least 0.258 eV higher than another geometry on the same side of the energy maximum, so the barrier from this end point is underestimated."}, "run_times": ["a first look at one charge, with several r²SCAN relaxations side by side, in our DFT code (97 atoms): 417 s on 16 vCPUs (AMD EPYC).", "a stretch of the search, which is many r²SCAN relaxations and elastic bands, in our DFT code, 6 runs (97 to 301 atoms): 1,191 to 6,394 s each on 16 vCPUs (AMD EPYC).", "r²SCAN single point, in our DFT code, 2 runs (97 atoms): 25 s each on 16 vCPUs (AMD EPYC).", "r²SCAN single point, at the higher cutoff and on the finer mesh, in our DFT code, 4 runs (301 atoms): 463 to 688 s each on 16 vCPUs (AMD EPYC).", "relaxations in r²SCAN and then in HSE06, in our DFT code, 2 runs (97 atoms): 118 to 120 s each on 16 vCPUs (AMD EPYC).", "elastic bands in r²SCAN and then in HSE06, with their ends' relaxations, in our DFT code, 2 runs (97 atoms): 458 to 612 s each on 16 vCPUs (AMD EPYC).", "HSE06 single point, in our DFT code (97 atoms): 77 s on 16 vCPUs (AMD EPYC).", "r²SCAN single points that test a closed shell against spin-polarised states, in our DFT code (301 atoms): 1,150 s on 16 vCPUs (AMD EPYC).", "r²SCAN and HSE06 single points that test a closed shell against spin-polarised states, in our DFT code, 2 runs (97 atoms): 491 to 529 s each on 16 vCPUs (AMD EPYC)."]}